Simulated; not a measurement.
{"subject": "Diffusion of Pb along the coincidence interface of Cu(111) with Si-terminated 3C-SiC(111)", "series": ["Solutes and the host's own atoms diffusing along the coincidence interface of Cu(111) with Si-terminated 3C-SiC(111), in which the moving element changes", "Diffusion of Pb along interfaces of Cu (fcc), in which the liner or cap changes"], "method": "Plane-wave PAW r²SCAN, at a cutoff of 450 eV, with no spin–orbit coupling, zero-point energy, tunnelling or entropy. The periodic cell has 163 sites and one defect, 9.1 Å from its images. Its size is fixed, as are the atoms at its second interface, 14.4 Å away through the Cu and 10.3 Å on the other side. The perfect crystal's cell has 108 sites, and meshes that are about as dense. A learned potential proposed the defect's forms and the hops between them, some of several atoms at once, from 4.5 Å into the Cu, where heights are negative, to 1.0 Å beyond the interface. The guest wasn't tried on the sites of the SiC or inside that, where it may lie lower. An optimiser of ours then relaxed on r²SCAN's forces the forms that might be lowest, and the forms and saddles of the lowest routes, aiming at 0.03 eV/Å, on 6 k-points and with a Gaussian smearing of 0.25 eV. Those runs had no spin. It passed by those of the host's hops that the potential, corrected by the case's DFT results, put about 0.3 eV or more under their route's top. Hops in which atoms pass from site to site in a ring round the cell were left out. Each relaxed hop was traced from end to end, in steps that move no atom by more than about 1 Å, so a short one may have no points but its ends and its top. No frequencies were calculated. Each energy is a single point on 34 k-points, with a search for lower electronic states, extrapolated from a smearing of 0.15 eV. There the program solves a few k-points and interpolates to the rest, and the search's trials take a coarser mesh. The other methods are such single points on r²SCAN's deciding structures, on 34 k-points, scaled to their own volume of Cu: PBEsol (390 eV, lengths × 0.9964) and RPBE (390 eV, lengths × 1.0269). Lengths, charges and moments are r²SCAN's. A route is a chain of hops that carries Pb on without end, at least partly along the named direction, and its migration barrier is its highest point over that defect's lowest form. A guest and its vacancy or extra atom travel together, within about half the cell's width, so routes on which they part are left out. Each activation energy counts from the lowest state in its own cell, so where the interface binds the mover it can have a higher one than the crystal and still carry more. An activation energy adds the cost of forming that defect from the lowest state of Pb in the same cell, with the host's atoms taken from or given to the perfect crystal.", "known_errors": "In random cases without a gap, a second search, twice as hard and on another potential, changed the easiest direction's value by 0.03 eV on average (2% of the mean value), and by over 0.1 eV in 4 of 32, and the other direction's by 0.02 eV on average (1% of the mean value), and by over 0.1 eV in 3 of 32. In tests, mostly of metals' grain boundaries, a new search in a cell of about twice the area changed the easiest direction's value by 0.15 eV on average (8% of the mean value), and by over 0.1 eV in 7 of 12, and the other direction's by 0.13 eV on average (6% of the mean value), and by over 0.1 eV in 3 of 11. One ordered boundary or interface at 0 K isn't a real one, which is more disordered and has many routes.", "lab_check": "This sort missed its lab check, of activation energies along wires' interfaces. Differences between liners or caps were off by 0.39 eV, or 128% of their measured size. Real liners and caps are often amorphous, and ours are crystals.", "clean_interface": {"method": "r²SCAN", "surface_cells_of_wire_and_partner": [13, 9], "angle_between_their_shortest_lattice_vectors_deg": 13.9, "wire_strain_percent": 0, "partner_principal_strains_percent": [-1.4, -1.4], "wire_thickness_A": 14.4, "partner_thickness_A": 10.3, "wire_atoms_in_a_full_layer": 13, "wire_atoms_added_at_the_interface": 0, "wires_outer_layers": [{"atoms": 13, "spacing_from_the_partners_first_layer_A": 2.2}], "pairs_across_the_interface": {"Cu-C": {"shortest_A": 2.81}, "Cu-Si": {"shortest_A": 2.33, "within_2.92_A": {"pairs_per_nm2": 26.4, "mean_A": 2.55}}}, "work_of_separation_J_m2": 3.3, "work_of_parting_one_layer_within_the_wire_J_m2": 2.95, "found_by": "learned potentials' searches over translations and the number of the wire's atoms, with the lowest forms relaxed in r²SCAN. The orientation and termination were chosen, and the interface was kept sharp."}, "in_the_perfect_crystal": [{"defect": "Pb on a site", "searched": {"PET-MAD": {"starts": 5, "forms": 1}, "r²SCAN": {"forms": 1}}, "forms": [{"form": "A", "Pb": {"neighbours_A": {"Cu": [2.65, 2.65, 2.65, 2.65, 2.65, 2.65, 2.65, 2.65, 2.65, 2.65, 2.65, 2.65]}, "next_atom_beyond_those_A": 3.59, "Voronoi_volume_A3": 13.2, "from_the_nearest_Cu_site_A": 0.0, "Bader_charge_e": 0.13}, "over_the_lowest_form_eV": {"r²SCAN": 0.0}}], "lowest_form_over_the_lowest_state_of_Pb_here_eV": {"r²SCAN": 0.0, "PBEsol": 0.0, "RPBE": 0.0}}, {"defect": "Pb in place of Cu, with one Cu vacancy", "searched": {"PET-MAD": {"starts": 20, "forms": 5, "paths": 9}, "r²SCAN": {"forms": 2, "paths": 2, "further_tops_looked_at": 1}}, "forms": [{"form": "A", "Pb": {"neighbours_A": {"Cu": [2.58, 2.58, 2.58, 2.58, 2.65, 2.65, 2.76, 2.76, 2.76, 2.76, 2.85]}, "next_atom_beyond_those_A": 3.34, "Voronoi_volume_A3": 14.8, "from_the_nearest_Cu_site_A": 0.31, "Bader_charge_e": 0.17}, "emptiest_Cu_site_before_it_was_emptied": {"neighbours_A": {"Cu": [2.53, 2.53, 2.53, 2.53, 2.53, 2.53, 2.53, 2.53, 2.53, 2.53, 2.53, 2.53]}, "next_atom_beyond_those_A": 3.58, "Voronoi_volume_A3": 11.4}, "nearest_atom_to_that_site_now_A": 2.22, "Pb_to_that_A": 2.22, "over_the_lowest_form_eV": {"r²SCAN": 0.0}}, {"form": "B", "Pb": {"neighbours_A": {"Cu": [2.64, 2.65, 2.65, 2.65, 2.65, 2.65, 2.65, 2.66, 2.66, 2.66, 2.66, 2.67]}, "next_atom_beyond_those_A": 3.57, "Voronoi_volume_A3": 13.2, "from_the_nearest_Cu_site_A": 0.02, "Bader_charge_e": 0.13}, "emptiest_Cu_site_before_it_was_emptied": {"neighbours_A": {"Cu": [2.53, 2.53, 2.53, 2.53, 2.53, 2.53, 2.53, 2.53, 2.53, 2.53, 2.53, 2.53]}, "next_atom_beyond_those_A": 3.58, "Voronoi_volume_A3": 11.4}, "nearest_atom_to_that_site_now_A": 2.4, "Pb_to_that_A": 4.36, "over_the_lowest_form_eV": {"r²SCAN": 0.51}}], "lowest_form_over_the_lowest_state_of_Pb_here_eV": {"r²SCAN": 0.63, "PBEsol": 0.73, "RPBE": 0.55}, "main_hops": [{"hop": 1, "between_forms": ["A", "A"], "atoms_that_move_A": [["Pb", 1.91]], "Pb_at_the_top": {"neighbours_A": {"Cu": [2.49, 2.49, 2.49, 2.49, 2.83, 2.83, 2.83, 2.83]}, "next_atom_beyond_those_A": 3.33, "Voronoi_volume_A3": 16.1, "Bader_charge_e": 0.27}, "top_over_its_two_ends_eV": {"r²SCAN": [0.28, 0.28]}, "top_over_the_lowest_form_eV": {"r²SCAN": 0.28}}, {"hop": 2, "between_forms": ["A", "B"], "atoms_that_move_A": [["Cu", 2.39]], "Cu_at_the_top": {"neighbours_A": {"Cu": [2.33, 2.34, 2.35, 2.37]}, "next_atom_beyond_those_A": 2.7, "Voronoi_volume_A3": 14.5, "Bader_charge_e": 0.07}, "top_over_its_two_ends_eV": {"r²SCAN": [0.89, 0.38]}, "top_over_the_lowest_form_eV": {"r²SCAN": 0.89}}], "lowest_route_in_any_direction": {"hops_in_a_repeat": 7, "repeat_A": 2.53, "highest_hop": 2, "migration_barrier_eV": {"r²SCAN": 0.89, "PBEsol": 0.9, "RPBE": 0.76}}}, {"defect": "Pb as an interstitial, or on a site beside an interstitial Cu atom", "not_calculated": "The learned potential put this defect's forms, and any routes that it found, over 1 eV above another's."}], "at_the_interface": [{"defect": "Pb on a site", "searched": {"PET-MAD": {"starts": 26, "forms": 10}, "r²SCAN": {"forms": 3}}, "forms": [{"form": "A", "Pb": {"height_A": -1.18, "neighbours_A": {"Si": [2.55], "Cu": [2.64, 2.64, 2.64, 2.64, 2.64, 2.64, 2.67, 2.67, 2.67]}, "next_atom_beyond_those_A": 3.46, "Voronoi_volume_A3": 14.4, "from_the_nearest_Cu_site_A": 0.06, "Bader_charge_e": -0.08}, "over_the_lowest_form_eV": {"r²SCAN": 0.0}}], "lowest_form_over_the_lowest_state_of_Pb_here_eV": {"r²SCAN": 0.0, "PBEsol": 0.0, "RPBE": 0.0}}, {"defect": "Pb in place of Cu, with one Cu vacancy", "searched": {"PET-MAD": {"starts": 240, "forms": 210, "paths": 625}, "r²SCAN": {"forms": 22, "paths": 17, "further_tops_looked_at": 8}}, "forms": [{"form": "A", "Pb": {"height_A": -1.19, "neighbours_A": {"Cu": [2.55, 2.59, 2.61, 2.64, 2.75, 2.76, 2.8, 2.88], "Si": [2.57]}, "next_atom_beyond_those_A": 3.22, "Voronoi_volume_A3": 16.5, "from_the_nearest_Cu_site_A": 0.34, "Bader_charge_e": 0.05}, "emptiest_Cu_site_before_it_was_emptied": {"height_A": -1.0, "neighbours_A": {"Cu": [2.47, 2.52, 2.52, 2.54, 2.56, 2.58, 2.6, 2.62, 2.62], "Si": [2.57, 2.69, 3.07], "C": [2.81]}, "next_atom_beyond_those_A": 3.63, "Voronoi_volume_A3": 12.4}, "nearest_atom_to_that_site_now_A": 2.14, "Pb_to_that_A": 2.14, "over_the_lowest_form_eV": {"r²SCAN": 0.0}}, {"form": "B", "Pb": {"height_A": -1.2, "neighbours_A": {"Cu": [2.53, 2.59, 2.61, 2.63, 2.79, 2.79, 2.8, 2.89, 3.18], "Si": [2.57]}, "next_atom_beyond_those_A": 3.32, "Voronoi_volume_A3": 16.6, "from_the_nearest_Cu_site_A": 0.4, "Bader_charge_e": 0.04}, "emptiest_Cu_site_before_it_was_emptied": {"height_A": -1.07, "neighbours_A": {"Cu": [2.47, 2.51, 2.51, 2.54, 2.55, 2.56, 2.57, 2.57, 2.58], "Si": [2.6, 2.74]}, "next_atom_beyond_those_A": 3.11, "Voronoi_volume_A3": 12.4}, "nearest_atom_to_that_site_now_A": 2.09, "Pb_to_that_A": 2.09, "over_the_lowest_form_eV": {"r²SCAN": 0.03}}, {"form": "C", "Pb": {"height_A": -1.2, "neighbours_A": {"Cu": [2.55, 2.58, 2.6, 2.6, 2.74, 2.78, 2.8, 2.93, 3.17], "Si": [2.59]}, "next_atom_beyond_those_A": 3.35, "Voronoi_volume_A3": 16.4, "from_the_nearest_Cu_site_A": 0.27, "Bader_charge_e": 0.03}, "emptiest_Cu_site_before_it_was_emptied": {"height_A": -1.14, "neighbours_A": {"Si": [2.38], "Cu": [2.47, 2.5, 2.52, 2.52, 2.53, 2.54, 2.54, 2.57, 2.58]}, "next_atom_beyond_those_A": 3.06, "Voronoi_volume_A3": 12.3}, "nearest_atom_to_that_site_now_A": 2.14, "Pb_to_that_A": 2.37, "over_the_lowest_form_eV": {"r²SCAN": 0.29}}, {"form": "D", "Pb": {"height_A": -1.15, "neighbours_A": {"Cu": [2.54, 2.55, 2.59, 2.65, 2.74, 2.74, 2.81, 2.82], "Si": [2.82, 2.92, 3.1]}, "next_atom_beyond_those_A": 3.28, "Voronoi_volume_A3": 15.9, "from_the_nearest_Cu_site_A": 0.31, "Bader_charge_e": 0.2}, "emptiest_Cu_site_before_it_was_emptied": {"height_A": -1.0, "neighbours_A": {"Cu": [2.47, 2.52, 2.52, 2.54, 2.56, 2.58, 2.6, 2.62, 2.62], "Si": [2.57, 2.69, 3.07], "C": [2.81]}, "next_atom_beyond_those_A": 3.63, "Voronoi_volume_A3": 12.4}, "nearest_atom_to_that_site_now_A": 2.27, "Pb_to_that_A": 2.27, "over_the_lowest_form_eV": {"r²SCAN": 0.37}}, {"form": "E", "Pb": {"height_A": -1.14, "neighbours_A": {"Cu": [2.52, 2.58, 2.58, 2.72, 2.76, 2.81, 2.88, 3.14, 3.17], "Si": [2.71, 3.06, 3.13]}, "next_atom_beyond_those_A": 3.3, "Voronoi_volume_A3": 16.6, "from_the_nearest_Cu_site_A": 0.93, "Bader_charge_e": 0.14}, "emptiest_Cu_site_before_it_was_emptied": {"height_A": -1.16, "neighbours_A": {"Si": [2.39], "Cu": [2.47, 2.49, 2.52, 2.52, 2.53, 2.54, 2.54, 2.55, 2.57]}, "next_atom_beyond_those_A": 3.22, "Voronoi_volume_A3": 12.3}, "nearest_atom_to_that_site_now_A": 1.68, "Pb_to_that_A": 1.68, "over_the_lowest_form_eV": {"r²SCAN": 0.52}}, {"form": "F", "Pb": {"height_A": -1.15, "neighbours_A": {"Cu": [2.55, 2.58, 2.59, 2.66, 2.74, 2.76, 2.79, 2.83], "Si": [2.68, 3.07], "C": [3.04]}, "next_atom_beyond_those_A": 3.28, "Voronoi_volume_A3": 15.8, "from_the_nearest_Cu_site_A": 0.31, "Bader_charge_e": 0.09}, "emptiest_Cu_site_before_it_was_emptied": {"height_A": -1.16, "neighbours_A": {"Si": [2.39], "Cu": [2.47, 2.49, 2.52, 2.52, 2.53, 2.54, 2.54, 2.55, 2.57]}, "next_atom_beyond_those_A": 3.22, "Voronoi_volume_A3": 12.3}, "nearest_atom_to_that_site_now_A": 2.22, "Pb_to_that_A": 2.22, "over_the_lowest_form_eV": {"r²SCAN": 0.52}}], "lowest_form_over_the_lowest_state_of_Pb_here_eV": {"r²SCAN": 0.49, "PBEsol": 0.59, "RPBE": 0.43}, "main_hops": [{"hop": 1, "between_forms": ["C", "F"], "atoms_that_move_A": [["Pb", 2.07]], "Pb_at_the_top": {"height_A": -1.19, "neighbours_A": {"Cu": [2.49, 2.5, 2.51, 2.71, 2.82], "Si": [2.64]}, "next_atom_beyond_those_A": 3.14, "Voronoi_volume_A3": 17.2, "Bader_charge_e": 0.13}, "top_over_its_two_ends_eV": {"r²SCAN": [0.3, 0.06]}, "top_over_the_lowest_form_eV": {"r²SCAN": 0.59}}, {"hop": 2, "between_forms": ["one that isn't listed", "one that isn't listed"], "atoms_that_move_A": [["Cu", 2.48]], "Cu_at_the_top": {"height_A": -0.96, "neighbours_A": {"Cu": [2.29, 2.34, 2.47, 2.77, 2.86], "Si": [2.54, 2.6], "C": [2.78]}, "next_atom_beyond_those_A": 2.98, "Voronoi_volume_A3": 15.4, "Bader_charge_e": 0.08}, "top_over_the_lowest_form_eV": {"r²SCAN": 0.95}}, {"hop": 3, "between_forms": ["one that isn't listed", "one that isn't listed"], "atoms_that_move_A": [["Cu", 2.59]], "Cu_at_the_top": {"height_A": -1.14, "neighbours_A": {"Cu": [2.28, 2.43, 2.44, 2.54, 2.81, 2.82], "Si": [2.5], "Pb": [2.79]}, "next_atom_beyond_those_A": 3.13, "Voronoi_volume_A3": 15.2, "Bader_charge_e": 0.02}, "top_over_the_lowest_form_eV": {"r²SCAN": 0.99}}, {"hop": 4, "between_forms": ["F", "one that isn't listed"], "atoms_that_move_A": [["Cu", 2.45]], "Cu_at_the_top": {"height_A": -1.09, "neighbours_A": {"Cu": [2.34, 2.38, 2.38], "Si": [2.39]}, "next_atom_beyond_those_A": 2.72, "Voronoi_volume_A3": 15.1, "Bader_charge_e": -0.02}, "top_over_the_lowest_form_eV": {"r²SCAN": 0.99}}, {"hop": 5, "between_forms": ["E", "D"], "atoms_that_move_A": [["Cu", 2.76]], "Cu_at_the_top": {"height_A": -1.2, "neighbours_A": {"Cu": [2.22, 2.48, 2.53, 2.61], "Si": [2.38], "Pb": [2.46]}, "next_atom_beyond_those_A": 2.95, "Voronoi_volume_A3": 15.4, "Bader_charge_e": -0.08}, "top_over_its_two_ends_eV": {"r²SCAN": [0.51, 0.66]}, "top_over_the_lowest_form_eV": {"r²SCAN": 1.03}}], "lowest_route_along_[-101]": {"hops_in_a_repeat": 28, "repeat_A": {"[-101]": 8.85, "[1-21]": 2.19}, "highest_hop": 5, "migration_barrier_eV": {"r²SCAN": 1.03, "PBEsol": 1.05, "RPBE": 0.85}}, "lowest_route_along_[1-21]": {"hops_in_a_repeat": 28, "repeat_A": {"[-101]": 8.85, "[1-21]": 2.19}, "highest_hop": 5, "migration_barrier_eV": {"r²SCAN": 1.03, "PBEsol": 1.05, "RPBE": 0.85}}}, {"defect": "Pb as an interstitial, or on a site beside an interstitial Cu atom", "not_calculated": "The learned potential put this defect's forms, and any routes that it found, over 1 eV above another's."}], "result": {"in the perfect crystal": {"carried_in_r²SCAN_by": "Pb in place of Cu, with one Cu vacancy", "activation_energy_eV": {"r²SCAN": 1.52, "PBEsol": 1.63, "RPBE": 1.31}}, "along [-101]": {"carried_in_r²SCAN_by": "Pb in place of Cu, with one Cu vacancy", "activation_energy_eV": {"r²SCAN": 1.52, "PBEsol": 1.64, "RPBE": 1.27}}, "along [1-21]": {"carried_in_r²SCAN_by": "Pb in place of Cu, with one Cu vacancy", "activation_energy_eV": {"r²SCAN": 1.52, "PBEsol": 1.64, "RPBE": 1.27}}, "easiest_top_over_the_lowest_state_in_the_perfect_crystal_eV": {"r²SCAN": 1.1, "PBEsol": 1.32, "RPBE": 0.85}, "easiest_direction_less_the_perfect_crystal_eV": {"r²SCAN": -0.01, "PBEsol": 0.02, "RPBE": -0.04}, "with_the_segregation_energy_counted": {"about": "That difference plus the segregation energy is the change in the activation energy of the flux of Pb, while it's dilute and in equilibrium with the perfect crystal. A strongly bound one soon fills its sites, and then gains less.", "easiest_direction_less_the_perfect_crystal_eV": {"r²SCAN": -0.42, "PBEsol": -0.3, "RPBE": -0.46}, "agreement": "The methods agree on the sign. In r²SCAN, PBEsol and RPBE that flux has a lower activation energy along the interface. They span 0.16 eV, or 35% of the largest."}, "log10_rates": {"about": "The common logarithm of (kT/h) exp(−E/kT), per second, with that activation energy as E. The prefactor is assumed, and entropies and correlation are left out, so it may be off by a few powers of ten.", "at_100_C": {"easiest direction": {"r²SCAN": -7.6, "PBEsol": -9.3, "RPBE": -4.3, "spread": 5.0}, "perfect crystal": {"r²SCAN": -7.6, "PBEsol": -9.1, "RPBE": -4.8, "spread": 4.3}}, "at_400_C": {"easiest direction": {"r²SCAN": 1.8, "PBEsol": 0.9, "RPBE": 3.6, "spread": 2.7}, "perfect crystal": {"r²SCAN": 1.8, "PBEsol": 0.9, "RPBE": 3.3, "spread": 2.4}}}}, "structures": {"of": "Pb in place of Cu, with one Cu vacancy, at the interface, relaxed in r²SCAN", "cell_A": [[8.8487, 2.1895, 0.0], [-6.3205, 6.5684, 0.0], [0.0, 0.0, 24.6907]], "interface_at_z_A": 12.35, "symbols": "Si Si Si Si Si Si Si Si Si C C C C C C C C C Cu Cu Cu Cu Cu Cu Cu Cu Cu Cu Cu Cu Cu Si Si Si Si Si Si Si Si Si C C C C C C C C C Si Si Si Si Si Si Si Si Si C C C C C C C C C Si Si Si Si Si Si Si Si Si C C C C C C C C C Cu Cu Cu Cu Cu Cu Cu Cu Cu Cu Cu Cu Cu Cu Cu Cu Cu Cu Cu Cu Cu Cu Cu Cu Cu Cu Cu Cu Cu Cu Cu Cu Cu Cu Cu Cu Cu Cu Cu Cu Cu Cu Cu Cu Cu Cu Cu Cu Cu Cu Cu Cu Cu Cu Cu Cu Cu Cu Cu Cu Cu Cu Cu Cu Cu Cu Cu Cu Cu Cu Cu Cu Cu Cu Cu Cu Pb", "lowest_form_A": [[-2.1, 2.19, 21.06], [-6.31, 6.56, 21.04], [0.85, 2.91, 21.06], [-4.21, 4.38, 21.06], [-3.35, 7.3, 21.06], [3.8, 3.65, 21.06], [-1.25, 5.11, 21.08], [5.92, 1.46, 21.06], [1.69, 5.83, 21.06], [-0.83, 3.4, 21.69], [1.28, 1.2, 21.67], [2.11, 4.13, 21.62], [-2.94, 5.59, 21.69], [4.23, 1.94, 21.62], [5.06, 4.87, 21.62], [0.01, 6.33, 21.69], [7.19, 2.69, 21.67], [2.94, 7.06, 21.67], [5.03, 4.46, 23.58], [3.69, 6.58, 23.55], [-6.31, 6.56, 23.5], [-1.25, 2.24, 23.5], [-2.57, 4.43, 23.49], [-3.74, 6.54, 23.5], [1.32, 2.08, 23.55], [-0.01, 4.31, 23.49], [-1.18, 6.58, 23.49], [3.9, 2.17, 23.58], [2.48, 4.3, 23.58], [1.23, 6.54, 23.5], [6.4, 2.28, 23.55], [2.94, 0.74, 13.45], [-1.26, 5.1, 13.44], [-0.44, 8.01, 13.47], [0.83, 2.94, 13.43], [1.7, 5.84, 13.69], [-6.31, 6.58, 13.46], [3.82, 3.62, 13.44], [-4.19, 4.37, 13.44], [6.75, 4.36, 13.45], [4.21, 1.93, 14.14], [-0.01, 6.31, 14.16], [7.16, 2.66, 14.11], [2.13, 4.12, 14.1], [2.98, 7.07, 14.14], [1.26, 1.23, 14.11], [5.07, 4.86, 14.11], [-2.95, 5.6, 14.11], [-0.84, 3.4, 14.12], [-2.94, 5.6, 16.01], [-0.84, 3.4, 16.01], [-0.0, 6.32, 16.04], [1.27, 1.22, 16.0], [2.12, 4.12, 16.02], [2.97, 7.06, 16.03], [4.22, 1.94, 16.02], [5.07, 4.86, 16.01], [7.17, 2.67, 16.01], [-1.68, 6.81, 16.66], [0.43, 4.61, 16.64], [1.27, 7.54, 16.64], [2.53, 2.42, 16.64], [3.38, 5.35, 16.64], [-4.62, 6.09, 16.64], [5.48, 3.16, 16.64], [-2.52, 3.89, 16.64], [-0.42, 1.7, 16.63], [-2.52, 3.89, 18.54], [-0.42, 1.7, 18.52], [0.43, 4.61, 18.54], [-4.62, 6.08, 18.53], [2.54, 2.43, 18.54], [3.38, 5.35, 18.53], [-1.68, 6.81, 18.55], [5.49, 3.16, 18.53], [1.27, 7.54, 18.53], [-1.26, 5.1, 19.17], [0.85, 2.91, 19.16], [1.69, 5.84, 19.15], [-3.36, 7.29, 19.16], [3.8, 3.64, 19.15], [-4.21, 4.38, 19.16], [-0.41, 8.03, 19.16], [-2.1, 2.19, 19.15], [-6.31, 6.56, 19.15], [6.32, 3.67, 0.9], [5.05, 5.87, 0.9], [-5.04, 5.86, 0.89], [-0.01, 1.45, 0.89], [-1.28, 3.65, 0.87], [-2.5, 5.86, 0.87], [2.56, 1.46, 0.9], [1.26, 3.62, 0.89], [0.02, 5.82, 0.87], [5.1, 1.46, 0.89], [3.8, 3.65, 0.91], [2.53, 5.82, 0.9], [1.29, 8.02, 0.89], [7.6, 2.92, 2.95], [-2.52, 2.93, 2.96], [-3.77, 5.12, 2.94], [1.28, 0.73, 2.94], [0.0, 2.91, 2.94], [-1.25, 5.11, 2.93], [-2.5, 7.31, 2.94], [2.54, 2.92, 2.96], [1.28, 5.1, 2.94], [0.03, 7.3, 2.94], [5.08, 2.92, 2.96], [3.81, 5.11, 2.96], [2.55, 7.3, 2.94], [-2.5, 4.39, 5.02], [-3.76, 6.58, 4.99], [1.28, 2.17, 4.99], [0.01, 4.37, 4.99], [-1.24, 6.58, 4.98], [3.82, 2.2, 5.01], [2.55, 4.37, 4.99], [1.29, 6.56, 4.98], [6.35, 2.2, 5.0], [5.07, 4.39, 5.02], [3.82, 6.57, 4.99], [-6.3, 6.57, 4.98], [-1.25, 2.19, 5.01], [-1.25, 3.66, 7.09], [-2.47, 5.87, 7.05], [2.57, 1.47, 7.05], [1.28, 3.6, 7.02], [0.01, 5.84, 7.01], [5.09, 1.49, 7.07], [3.81, 3.66, 7.1], [2.56, 5.83, 7.02], [1.3, 8.02, 7.02], [6.33, 3.67, 7.08], [5.07, 5.86, 7.09], [-5.01, 5.86, 7.02], [0.01, 1.44, 7.04], [-0.01, 2.87, 9.12], [-1.23, 5.12, 9.15], [-2.45, 7.35, 9.14], [2.56, 2.92, 9.15], [1.26, 5.01, 8.95], [0.03, 7.3, 9.07], [5.08, 2.96, 9.18], [3.8, 5.12, 9.18], [2.64, 7.32, 9.01], [7.59, 2.9, 9.09], [-2.54, 2.95, 9.17], [-3.7, 5.18, 9.08], [1.31, 0.76, 9.08], [1.26, 2.25, 11.19], [-0.1, 4.21, 11.25], [-1.25, 6.55, 11.27], [3.79, 2.3, 11.34], [6.3, 2.12, 11.21], [5.05, 4.39, 11.36], [4.08, 6.7, 11.14], [-6.25, 6.6, 11.11], [-1.33, 2.1, 11.18], [-2.46, 4.4, 11.27], [-3.72, 6.73, 11.16], [1.52, 6.25, 11.15]], "top_of_the_easiest_route_A": [[-2.1, 2.19, 21.06], [-6.31, 6.56, 21.04], [0.85, 2.91, 21.06], [-4.21, 4.38, 21.06], [-3.35, 7.3, 21.06], [3.8, 3.65, 21.06], [-1.25, 5.11, 21.08], [5.92, 1.46, 21.06], [1.69, 5.83, 21.06], [-0.83, 3.4, 21.69], [1.28, 1.2, 21.67], [2.11, 4.13, 21.62], [-2.94, 5.59, 21.69], [4.23, 1.94, 21.62], [5.06, 4.87, 21.62], [0.01, 6.33, 21.69], [7.19, 2.69, 21.67], [2.94, 7.06, 21.67], [5.03, 4.46, 23.58], [3.69, 6.58, 23.55], [-6.31, 6.56, 23.5], [-1.25, 2.24, 23.5], [-2.57, 4.43, 23.49], [-3.74, 6.54, 23.5], [1.32, 2.08, 23.55], [-0.01, 4.31, 23.49], [-1.18, 6.58, 23.49], [3.9, 2.17, 23.58], [2.48, 4.3, 23.58], [1.23, 6.54, 23.5], [6.4, 2.28, 23.55], [2.97, 0.71, 13.46], [-1.26, 5.08, 13.58], [-0.43, 7.99, 13.44], [0.87, 2.87, 13.52], [1.74, 5.81, 13.47], [-6.3, 6.53, 13.45], [3.81, 3.6, 13.45], [-4.18, 4.35, 13.46], [6.76, 4.33, 13.45], [4.23, 1.91, 14.14], [0.04, 6.3, 14.11], [7.18, 2.63, 14.1], [2.13, 4.1, 14.12], [2.98, 7.03, 14.13], [1.28, 1.17, 14.14], [5.08, 4.83, 14.1], [-2.94, 5.58, 14.15], [-0.83, 3.36, 14.14], [-2.93, 5.58, 16.04], [-0.83, 3.37, 16.03], [0.02, 6.3, 16.02], [1.28, 1.19, 16.02], [2.13, 4.11, 16.02], [2.97, 7.03, 16.02], [4.23, 1.92, 16.02], [5.07, 4.84, 16.01], [7.18, 2.65, 16.0], [-1.66, 6.79, 16.65], [0.44, 4.6, 16.64], [1.29, 7.52, 16.64], [2.54, 2.41, 16.65], [3.39, 5.33, 16.64], [-4.62, 6.06, 16.65], [5.5, 3.14, 16.64], [-2.52, 3.87, 16.65], [-0.41, 1.67, 16.64], [-2.52, 3.88, 18.54], [-0.41, 1.69, 18.53], [0.44, 4.6, 18.54], [-4.62, 6.07, 18.54], [2.54, 2.42, 18.54], [3.38, 5.34, 18.53], [-1.67, 6.8, 18.54], [5.49, 3.15, 18.53], [1.28, 7.53, 18.53], [-1.25, 5.09, 19.17], [0.85, 2.9, 19.16], [1.69, 5.83, 19.15], [-3.36, 7.28, 19.16], [3.81, 3.64, 19.15], [-4.21, 4.37, 19.16], [-0.4, 8.02, 19.16], [-2.09, 2.18, 19.16], [-6.31, 6.55, 19.15], [6.3, 3.69, 0.9], [5.04, 5.9, 0.89], [-5.06, 5.89, 0.88], [-0.03, 1.48, 0.89], [-1.3, 3.68, 0.86], [-2.52, 5.89, 0.86], [2.54, 1.49, 0.9], [1.24, 3.65, 0.89], [0.0, 5.85, 0.86], [5.09, 1.49, 0.9], [3.79, 3.68, 0.92], [2.52, 5.85, 0.9], [1.27, 8.04, 0.89], [7.56, 2.97, 2.95], [-2.55, 2.98, 2.94], [-3.81, 5.18, 2.93], [1.24, 0.79, 2.94], [-0.03, 2.97, 2.93], [-1.28, 5.17, 2.92], [-2.54, 7.36, 2.94], [2.51, 2.97, 2.96], [1.25, 5.16, 2.93], [-0.0, 7.35, 2.94], [5.05, 2.98, 2.97], [3.78, 5.17, 2.96], [2.52, 7.36, 2.94], [-2.56, 4.48, 4.98], [-3.82, 6.67, 4.98], [1.23, 2.27, 4.98], [-0.04, 4.47, 4.97], [-1.29, 6.67, 4.98], [3.77, 2.28, 5.02], [2.51, 4.46, 4.99], [1.25, 6.65, 4.99], [6.3, 2.27, 5.03], [5.03, 4.47, 5.02], [3.78, 6.66, 4.99], [-6.35, 6.65, 5.0], [-1.31, 2.28, 4.99], [-1.32, 3.78, 7.03], [-2.57, 5.99, 7.01], [2.48, 1.59, 7.05], [1.22, 3.74, 7.0], [-0.05, 5.97, 7.0], [5.04, 1.6, 7.09], [3.75, 3.77, 7.1], [2.52, 5.95, 7.02], [1.24, 8.12, 7.08], [6.28, 3.78, 7.08], [5.02, 5.97, 7.08], [-5.09, 5.96, 7.04], [-0.06, 1.56, 7.02], [-0.09, 3.0, 9.02], [-1.34, 5.32, 9.03], [-2.55, 7.52, 9.11], [2.44, 3.06, 9.13], [1.24, 5.24, 8.92], [-0.0, 7.43, 9.19], [5.02, 3.1, 9.18], [3.75, 5.26, 9.21], [2.52, 7.39, 9.13], [7.53, 3.02, 9.09], [-2.6, 3.1, 9.14], [-3.79, 5.32, 9.08], [1.2, 0.86, 9.09], [1.11, 2.24, 11.21], [-1.38, 6.94, 11.26], [3.63, 2.61, 11.26], [2.2, 5.77, 11.14], [6.2, 2.37, 11.24], [4.92, 4.68, 11.42], [4.04, 7.01, 11.22], [-6.44, 6.62, 11.12], [-1.44, 2.23, 11.15], [-2.51, 4.64, 11.26], [-3.76, 6.94, 11.15], [0.05, 4.58, 11.19]]}, "run_times": ["search for forms and paths on the learned potential PET-MAD, 16 runs (107 to 163 atoms): 3 to 5,252 s each on 8 vCPUs (AMD EPYC, Intel Xeon).", "search for forms and paths on the learned potential PET-MAD, 2 runs (162 to 164 atoms): 3,780 to 9,689 s each on 16 vCPUs (AMD EPYC).", "force constants on the learned potential PET-MAD, from which DFT's optimiser starts, 13 runs (162 to 163 atoms): 72 to 323 s each on 8 vCPUs (AMD EPYC, Intel Xeon).", "r²SCAN relaxations of forms, paths and saddles in the DFT code, 17 runs (162 to 163 atoms): 16 to 73 s each on one H100.", "r²SCAN single point, with a search for lower electronic states, in the DFT code, 17 runs (107 to 163 atoms): 35 to 55 s each on one H100.", "PBEsol stresses of the perfect crystal, for its lattice, in the DFT code (1 atoms): 4 s on 16 vCPUs (AMD EPYC).", "PBEsol single point, with a search for lower electronic states, in the DFT code, 5 runs (162 to 163 atoms): 25 to 32 s each on one H100.", "RPBE stresses of the perfect crystal, for its lattice, in the DFT code (1 atoms): 5 s on 16 vCPUs (AMD EPYC).", "RPBE single point, with a search for lower electronic states, in the DFT code, 5 runs (162 to 163 atoms): 25 to 31 s each on one H100.", "r²SCAN single point, with a search for lower electronic states, in the DFT code (163 atoms): 45 s on one H200.", "PBEsol single point, with a search for lower electronic states, in the DFT code (163 atoms): 28 s on one H200.", "RPBE single point, with a search for lower electronic states, in the DFT code (163 atoms): 33 s on one H200.", "r²SCAN relaxations of forms, paths and saddles in the DFT code, 5 runs (107 to 108 atoms): 249 to 477 s each on 8 vCPUs (AMD EPYC 9755).", "PBEsol single point, with a search for lower electronic states, in the DFT code, 4 runs (107 to 108 atoms): 364 to 771 s each on 8 vCPUs (AMD EPYC, AMD EPYC 9755).", "RPBE single point, with a search for lower electronic states, in the DFT code, 4 runs (107 to 108 atoms): 389 to 922 s each on 8 vCPUs (AMD EPYC, AMD EPYC 9755).", "r²SCAN single point, with a search for lower electronic states, in the DFT code (108 atoms): 371 s on 16 vCPUs (AMD EPYC)."]}